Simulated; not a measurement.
{"formula": "PbMnGe2Cl8", "space_group": "P-1", "property": "magnetic ground state among collinear orders", "method": {"name": "r²SCAN+U+rVV10 (U = 1.7 eV on Mn)", "program": "dft", "known_error": "On oxides and halides with a U in our tests, it told rightly whether a magnet has a net moment or is an antiferromagnet in 158 of 184, missed measured ordered moments by 0.3 μB on average, and gave an order to 10 of 11 that really have none. Its competing phases and elements may have used any of our builds. Put on one zero, their energies agreed within 0.13 meV per atom in nine of ten, but about one magnetic run in fifty ended in another state."}, "notes": ["The moments are spins alone, and a site's is that within a sphere whose radius is about 0.4 of its atom's shortest bond.", "The values with spin–orbit coupling rest on a further run, with no atom moved and the spins started along c. All the others leave it out.", "In our tests on five chlorides and bromides, the gap in r²SCAN with a U was up to 1.5 eV too narrow.", "With spin–orbit coupling a gap in r²SCAN+U+rVV10 is usually too narrow, so it needn't be nearer the real one than the gap without."], "caution": "Some of these results are doubtful; see the notes after them.", "structure": {"cell": {"a": 5.918, "b": 6.668, "c": 8.189, "alpha": 91.29, "beta": 91.77, "gamma": 92.4}, "sites": [["Pb", "1a", 0, 0, 0], ["Mn", "1b", 0, 0, 0.5], ["Ge", "2i", 0.4791, 0.5551, 0.2658], ["Cl", "2i", 0.2103, 0.1831, 0.2883], ["Cl", "2i", 0.2287, 0.682, 0.4569], ["Cl", "2i", 0.287, 0.1134, 0.7325], ["Cl", "2i", 0.2633, 0.6453, 0.0329]], "relaxed_in": "r²SCAN+U+rVV10 (U = 1.7 eV on Mn)", "starting_structure": "a calculated one from the Alexandria database"}, "values": {"magnetic_order": "antiferromagnetic", "kind_of_order_is_decided_in_this_method": true, "net_moment_μB_per_formula_unit": 0.0, "site_moments_μB": {"Mn": [4.46, -4.46]}, "with_spin_orbit": {"sizes_of_spin_moments_μB": {"Mn": 4.46}}, "without_it_on_the_same_k_points": {"sizes_of_spin_moments_μB": {"Mn": 4.46}}, "list_of_orders": [{"order": "the ground state's order (spins opposed in all of the Mn–Mn pairs at 5.92 Å, none at 6.67 Å and all at 8.19 Å)", "energy_meV_per_magnetic_atom": -0.8}, {"order": "spins opposed in all of the Mn–Mn pairs at 5.92 Å, none at 6.67 Å and none at 8.19 Å", "energy_meV_per_magnetic_atom": -0.7}, {"order": "spins opposed in all of the Mn–Mn pairs at 5.92 Å, all at 6.67 Å and all at 8.19 Å", "energy_meV_per_magnetic_atom": -0.6}, {"order": "spins opposed in all of the Mn–Mn pairs at 5.92 Å, all at 6.67 Å and none at 8.19 Å", "energy_meV_per_magnetic_atom": -0.5}, {"order": "parallel spins", "energy_meV_per_magnetic_atom": 0}]}, "ground_state": {"method": "r²SCAN+U+rVV10", "program": "dft", "energy_above_hull_meV_per_atom": 59}, "notes_on_the_results": {"notes": ["By their coarse meshes of k-points, the list's energies can be several meV off.", "The lowest orders that were compared lie within 1 meV per magnetic atom of each other, so in this method the crystal would order only below about 10 K, if at all, unless other pairs of spins couple more strongly.", "Spins are opposed in all of the Mn–Mn pairs at 5.92 Å and in none at 6.67 Å. The spins form alternating (1 0 −1) layers, 4.9 Å apart.", "This is the lowest state found from eight collinear starts. The list's distances and energies, per Mn, are from rougher runs with fewer k-points, on the structure relaxed from parallel spins. With the full k-points, and relaxed only where that promised a gain, this state lies 0.9 meV per Mn below parallel spins. Relaxing this order promised next to no gain, so its structure is the one to which the parallel start relaxed. The list leaves out further states, from −0.5 up."]}}